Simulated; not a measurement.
{"formula": "SrLaMg10", "space_group": "Pmmm", "property": "Bader charges", "method": {"name": "r²SCAN, with Bader's analysis of the density", "program": "our DFT code", "known_error": "In our tests on over 100 crystals, our DFT code's and VASP's mean charges of an element differed by 0.01 e in the median, and by about 0.3 e at most, in perchlorates, where our DFT code's match a calculation with all the electrons."}, "notes": ["A Bader charge is not an oxidation state: in a salt it's usually smaller, and in an alloy it also counts how the atoms share the space.", "Our own script averages the atoms' charges, and gives any maximum of the density on a bond between two like atoms of a non-metal or metalloid to those atoms.", "Electrons between the atoms, as in an electride, count as an atom's unless the density has a maximum there."], "caution": "Some of these results are doubtful; see the notes after them.", "values": {"mean_charges_e": {"Sr": 1.27, "La": 1.11, "Mg": null}, "mean_basin_volumes_Å3": {"Sr": 24.3, "La": 31.5, "Mg": 24.8}, "electrons_outside_the_atoms_per_formula_unit": null}, "structure": {"cell": {"a": 4.981, "b": 6.132, "c": 10.634}, "sites": [["Sr", "1a", 0, 0, 0], ["La", "1g", 0, 0.5, 0.5], ["Mg", "1d", 0.5, 0, 0.5], ["Mg", "1f", 0.5, 0.5, 0], ["Mg", "2q", 0, 0, 0.3356], ["Mg", "2r", 0, 0.5, 0.1703], ["Mg", "4v", 0.5, 0.255, 0.2573]], "relaxed_in": "r²SCAN", "starting_structure": "a calculated one from the Alexandria database"}, "ground_state": {"method": "r²SCAN", "program": "our DFT code", "energy_above_hull_meV_per_atom": 30, "magnetic_order": "none"}, "notes_on_the_results": {"notes": ["The density has maxima away from the nuclei, whose 1.87 electrons per formula unit belong to no atom.", "Some are so faint that a small change of the density could remove them. Mg has −0.05 e with them and about −0.24 without, so its charge is not settled.", "The basins leave out 6% of the cell, where the density is under 0.001 electrons per bohr³ or belongs to no atom."]}, "run_times": {"this_property": ["Our DFT code, r²SCAN single point with Bader charges (12 atoms, 280 k-points): 17 s on 16 vCPUs (AMD EPYC)."]}}